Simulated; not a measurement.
{"formula": "MnP4O12", "space_group": "P2_1", "property": "dielectric response", "method": {"name": "r²SCAN+U (U = 1.7 eV on Mn) finite displacements for the vibrations and the Born charges, by forces and Berry phases, and HSE06 perturbation theory for the electronic permittivity, at 0 K, in its magnetic order", "program": "dft", "known_error": "In our tests of this method on magnetic insulators in which HSE06 gave a value, most of them with a U, the electronic permittivity was typically 5% from the measured one (12 crystals, whose mean errors reached 10%), and the static one typically 7% (15, many measured at room temperature, whose mean errors reached 21%)."}, "notes": ["Perturbation theory here doesn't take r²SCAN with spin, so the electronic permittivity is HSE06's, on the same structure.", "The indices and the reflectance, at normal incidence, hold well below the gap and above the vibrations, and the polarisability is by Clausius and Mossotti's relation. A single permittivity is a mean over directions, and the single index and the reflectance follow from the mean electronic permittivity. The principal indices are listed lowest first, and the birefringence is their spread.", "Tensors have x along a and y in the plane of a and b, and a Born tensor is that of the atom at its site's listed position, with a row for each direction of the field. An element's sites are numbered in the structure's order.", "The listed frequencies are harmonic, at Γ and transverse, with each degenerate set given once. Stability away from Γ wasn't calculated.", "The static permittivity is for a cell that keeps its shape, so it leaves out any part from a piezoelectric strain.", "The remaining notes are on the crystal's structure and ground state.", "In our tests on oxides, the gap in r²SCAN with a U missed measured ones by 0.5 eV on average, and was about as often too wide as too narrow.", "r²SCAN+U can choose the wrong magnetic order, or give one to a crystal that really has none."], "caution": "Some of these results are doubtful; see the notes after them.", "values": {"static_permittivity": 5.67, "electronic_permittivity": 2.78, "ionic_permittivity": 2.89, "refractive_index": 1.67, "principal_refractive_indices": [1.612, 1.637, 1.748], "birefringence": 0.136, "reflectance_below_the_gap": 0.063, "electronic_polarisability_Å3_per_formula_unit": 21.0, "static_permittivity_tensor": [[6.39, 0, 0.94], [0, 5.04, 0], [0.94, 0, 5.57]], "electronic_permittivity_tensor": [[2.93, 0, 0.18], [0, 2.6, 0], [0.18, 0, 2.8]], "born_charges_e": [{"site": "Mn", "mean": 4.07, "tensor": [[5.26, 0.44, 0.65], [-0.28, 3.14, -0.67], [0.49, -0.55, 3.81]]}, {"site": "P1", "mean": 3.68, "tensor": [[3.39, 0.24, 0.61], [0.11, 2.97, -0.28], [0.67, 0.26, 4.67]]}, {"site": "P2", "mean": 3.5, "tensor": [[3.68, 0.21, 0.2], [-0.33, 2.76, 0.24], [1.88, 1.61, 4.06]]}, {"site": "P3", "mean": 4.36, "tensor": [[4.97, 0.96, -0.03], [-0.92, 5.1, 0.12], [-0.14, -0.04, 3.02]]}, {"site": "P4", "mean": 4.24, "tensor": [[4.91, -1.06, -0.11], [0.89, 4.95, -0.42], [-0.2, -0.1, 2.87]]}, {"site": "O1", "mean": -1.73, "tensor": [[-1.15, -0.51, -0.99], [-0.3, -1.12, -0.76], [-0.79, -1.09, -2.91]]}, {"site": "O2", "mean": -1.67, "tensor": [[-1.55, 0.22, -1.05], [0.33, -0.71, 0.41], [-1.37, 0.3, -2.76]]}, {"site": "O3", "mean": -1.13, "tensor": [[-1.07, 0.18, -0.07], [0.09, -1.23, -0.02], [-0.07, -0.03, -1.1]]}, {"site": "O4", "mean": -1.8, "tensor": [[-3.01, 0.88, 0.36], [1.23, -1.68, -0.3], [0.23, -0.05, -0.72]]}, {"site": "O5", "mean": -1.74, "tensor": [[-2.9, -0.81, 0.36], [-1.23, -1.61, 0.31], [0.32, 0.16, -0.7]]}, {"site": "O6", "mean": -1.74, "tensor": [[-2.79, -1.38, -0.51], [-0.89, -1.58, -0.4], [-0.25, -0.26, -0.83]]}, {"site": "O7", "mean": -1.72, "tensor": [[-2.76, 1.39, -0.49], [0.92, -1.64, 0.37], [-0.15, 0.16, -0.77]]}, {"site": "O8", "mean": -1.07, "tensor": [[-0.99, -0.14, 0.12], [0, -0.89, 0.06], [-0.39, -0.22, -1.32]]}, {"site": "O9", "mean": -1.82, "tensor": [[-1.39, 0.86, -0.63], [0.6, -1.51, 0.57], [-1.34, 1.62, -2.57]]}, {"site": "O10", "mean": -2.21, "tensor": [[-1.27, -0.13, 0.13], [-0.08, -4.63, -0.18], [0.03, -0.13, -0.74]]}, {"site": "O11", "mean": -1.63, "tensor": [[-1.46, -0.49, 0.68], [-0.43, -1.3, 0.62], [0.52, 0.59, -2.15]]}, {"site": "O12", "mean": -1.58, "tensor": [[-1.86, 0.32, 0.76], [0.23, -1.02, -0.32], [0.59, -0.2, -1.86]]}], "infrared_active_frequencies_cm-1": [35, 58, 73, 76, 78, 111, 120, 136, 151, 157, 158, 187, 188, 191, 195, 205, 218, 228, 229, 253, 255, 262, 268, 268, 275, 279, 292, 299, 301, 318, 323, 327, 331, 337, 341, 353, 357, 360, 371, 376, 388, 404, 410, 423, 428, 439, 446, 456, 460, 470, 480, 482, 499, 517, 519, 524, 540, 544, 551, 561, 570, 587, 591, 599, 622, 623, 625, 686, 687, 697, 724, 725, 760, 761, 776, 914, 924, 935, 957, 975, 983, 1001, 1035, 1056, 1068, 1074, 1090, 1091, 1127, 1128, 1138, 1138, 1139, 1157, 1170, 1338, 1350, 1354, 1360], "permittivity_that_each_adds": [0.01, 0.0, 0.01, 0.0, 0.01, 0.02, 0.06, 0.03, 0.0, 0.04, 0.01, 0.01, 0.0, 0.01, 0.0, 0.0, 0.01, 0.05, 0.0, 0.0, 0.01, 0.0, 0.0, 0.01, 0.02, 0.01, 0.01, 0.01, 0.0, 0.06, 0.03, 0.0, 0.08, 0.13, 0.01, 0.21, 0.0, 0.1, 0.0, 0.12, 0.03, 0.15, 0.0, 0.01, 0.07, 0.04, 0.01, 0.04, 0.01, 0.21, 0.04, 0.01, 0.01, 0.0, 0.04, 0.0, 0.02, 0.03, 0.0, 0.0, 0.05, 0.02, 0.03, 0.0, 0.01, 0.03, 0.03, 0.0, 0.0, 0.0, 0.0, 0.0, 0.0, 0.03, 0.01, 0.07, 0.29, 0.06, 0.03, 0.01, 0.0, 0.08, 0.01, 0.05, 0.01, 0.0, 0.18, 0.0, 0.02, 0.01, 0.0, 0.0, 0.0, 0.0, 0.0, 0.01, 0.0, 0.0, 0.01], "other_optical_frequencies_cm-1": [], "highest_polar_longitudinal_frequency_cm-1": 1373}, "structure": {"cell": {"a": 5.018, "b": 13.242, "c": 7.259, "beta": 101.63}, "sites": [["Mn", "2a", 0.009, -0.0001, 0.0139], ["P", "2a", 0.2758, 0.5943, 0.3624], ["P", "2a", 0.3854, 0.9449, 0.4103], ["P", "2a", 0.4686, 0.3633, 0.9303], ["P", "2a", 0.4816, 0.136, 0.949], ["O", "2a", 0.1228, 0.5086, 0.2431], ["O", "2a", 0.1336, 0.9829, 0.273], ["O", "2a", 0.1365, 0.688, 0.3862], ["O", "2a", 0.1968, 0.3781, 0.9835], ["O", "2a", 0.2139, 0.1212, 1.0091], ["O", "2a", 0.2827, 0.5785, 0.9344], ["O", "2a", 0.3037, 0.9272, 0.9624], ["O", "2a", 0.3531, 0.8945, 0.5813], ["O", "2a", 0.4192, 0.5429, 0.5536], ["O", "2a", 0.4423, 0.7511, 0.0211], ["O", "2a", 0.4464, 0.3756, 0.7135], ["O", "2a", 0.4586, 0.1149, 0.7354]], "relaxed_in": "r²SCAN+U (U = 1.7 eV on Mn)", "starting_structure": "a calculated one from the Alexandria database"}, "ground_state": {"method": "r²SCAN+U", "program": "dft", "energy_above_hull_meV_per_atom": 41, "magnetic_order": "ferromagnetic", "kind_of_order_is_decided_in_this_method": false}, "notes_on_the_results": {"notes": ["Of the 2.89 that the ions add to the mean permittivity, 0.29 comes from the vibration at 924 cm⁻¹ (kinetic energy 72% O and 28% P). The lowest vibration that adds 0.1 or more is at 337 cm⁻¹ (82% O), and adds 0.13. The polar vibrations' mean frequency, weighted by what each adds and taken over inverse squares, is 359 cm⁻¹. That leaves out those under 120 cm⁻¹, which together add only 0.05.", "The lowest optical vibration's kinetic energy is 54% O, 27% P and 20% Mn, and the highest one's 58% O and 42% P.", "Where the gap without exact exchange is narrow or closed, as it is here, HSE06's electronic permittivity can be far off.", "For comparison, the crystal was relaxed again and calculated wholly in PBEsol, with a U of 3.9 eV on Mn. Its volume there is 1.7% larger. Its gap on the k-mesh is then 1.01 eV. That gives a mean electronic permittivity of 3.23 and a static one of 6.18, with the lowest vibration at 33 cm⁻¹. That relaxation, and any run in PBEsol with phonons or Berry phases, count in this record's times, but not in its values.", "The remaining notes are on the crystal's structure and ground state.", "Another structure of this formula, one from the Materials Project in space group Pbcn, lies 9 meV per atom below the crystal.", "The magnetic order is undecided, since the lowest states are too close to rank with confidence."]}, "run_times": {"this_property": ["r²SCAN+U finite-difference Γ-point phonons with their ground state (34 atoms, 30 k-points, spin-polarised): 97 min on 16 vCPUs (Intel Xeon).", "r²SCAN+U single point with Berry-phase polarisation, 103 runs (34 atoms, 72 k-points, spin-polarised): 27 s to 3.0 min each on 16 vCPUs, summing to 92 min.", "HSE06 single point (34 atoms, 12 k-points, spin-polarised): 2.0 min on 16 vCPUs (Intel Xeon).", "HSE06 DFPT permittivity and Born charges with their ground state (34 atoms, 12 k-points, further k-points of its own for the field's response, spin-polarised): 4.6 min on 32 vCPUs (AMD EPYC).", "PBEsol+U single point (34 atoms, 20 k-points, spin-polarised): 18 s on 4 vCPUs (AMD EPYC).", "PBEsol+U single point (34 atoms, 80 k-points, spin-polarised): 45 s on 16 vCPUs (Intel Xeon).", "PBEsol+U relaxation (34 atoms, 20 k-points, spin-polarised, 9 steps): 33 s on 16 vCPUs (Intel Xeon).", "PBEsol+U single point with band energies, 2 runs (34 atoms, 80 k-points, spin-polarised): 27 s (bands at 21 k-points) and 45 s (bands at 79 k-points) on 16 vCPUs (AMD EPYC).", "PBEsol+U DFPT Γ-point phonons, permittivity and Born charges with their ground state (34 atoms, 48 k-points, further k-points of its own for the field's response, spin-polarised): 7.2 min on 16 vCPUs (AMD EPYC).", "Together these used 56 vCPU-hours."]}}